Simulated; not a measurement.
{"series": "IrF6* + B* → IrF5* + BF*, on the clean faces of conductors", "what_changes": "the face", "about": "These values are gathered from the members' own records, and the series may have further members that aren't given here. A pair of members is compared in the methods that have both. The methods disagree on it if two put it in opposite orders, each by more than any stated margin, and it's otherwise too close to tell if one is within that margin. Signs are counted likewise. A percentage is null where the mean size is within the margin. Agreement between methods doesn't show that they're right.", "quantities": [{"quantity": "the reaction's energy, in eV", "methods_and_checks": ["Plane-wave PAW DFT. rev-vdW-DF2 made the structures and vibrations, from starts that learned potentials proposed, and r²SCAN+rVV10, optB88-vdW and RPBE are single points on those structures. optB88-vdW is close kin to rev-vdW-DF2, so their agreement shows little, and RPBE has no dispersion, so it binds large fragments too weakly. A star marks what is adsorbed. Each fragment is alone in its cell on a clean face, where a film that grows is crowded and rough. Energies are electronic, with no zero-point energy unless they say so. Against 9 binding energies of H, O and small molecules on Ru, Rh and Ir, derived from measurements, the mean absolute error was 0.33 eV (29% of the mean size) in rev-vdW-DF2, 0.49 (43%) in r²SCAN+rVV10, 0.33 (29%) in optB88-vdW and 0.29 (25%) in RPBE. In rev-vdW-DF2, all of them were too strong. RPBE's error is mostly that of NH₃ and two alkanes, which it binds too weakly or not at all. In rev-vdW-DF2, 7 differences between them of over 0.2 eV (0.61 on average) were 25% off, and 100% had the right sign. So rev-vdW-DF2 missed our pass mark (0.2 eV and 25%, with differences under 50% off and 85% right in sign). Trends between faces are barely tested. No measured case had a halogen, a precursor or a large ligand, or was on Mo or a compound. In all 26 whole reactions that were checked against tabulated enthalpies (of metal halides, carbonyls and RuO₄), all four methods put the way from the gaseous precursor to the film too far uphill, by a mean 1.6 to 1.9 eV a molecule (47% to 57% of the mean size). Their spread doesn't show this error, and how it's shared among the steps is unknown."], "members": [{"member": "Ir(100)", "rev-vdW-DF2": -2.65, "r²SCAN+rVV10": -2.72, "optB88-vdW": -2.57, "RPBE": -2.57}, {"member": "Ir(111)", "note": "IrF6* is taken as it lands from the gas, with no full bond from its Ir to the slab. A form with one may be much lower, and may be the one in which it lands on another face.", "rev-vdW-DF2": -2.87, "r²SCAN+rVV10": -2.9, "optB88-vdW": -2.81, "RPBE": -2.54}, {"member": "Ir(211)", "rev-vdW-DF2": -2.51, "r²SCAN+rVV10": -2.66, "optB88-vdW": -2.51, "RPBE": -2.08}], "agreement": {"margin": 0.05, "all methods but RPBE": {"on_each_member's_sign": {"agree": 3, "disagree": 0}, "on_each_pair's_order": {"agree": 3, "disagree": 0}}, "all methods": {"on_each_member's_sign": {"agree": 3, "disagree": 0}, "on_each_pair's_order": {"agree": 2, "disagree": 0, "too_close_to_tell": 1}}, "r²SCAN+rVV10 against rev-vdW-DF2": {"on_each_member's_sign": {"agree": 3, "disagree": 0}, "on_each_pair's_order": {"agree": 3, "disagree": 0}, "mean_difference": -0.0833, "mean_absolute_difference_as_percent_of_the_mean_size": 3.1, "mean_absolute_difference_in_changes_between_members_as_percent_of_their_mean_size": 33.3}, "optB88-vdW against rev-vdW-DF2": {"on_each_member's_sign": {"agree": 3, "disagree": 0}, "on_each_pair's_order": {"agree": 3, "disagree": 0}, "mean_difference": 0.0467, "mean_absolute_difference_as_percent_of_the_mean_size": 1.7, "mean_absolute_difference_in_changes_between_members_as_percent_of_their_mean_size": 22.2}, "RPBE against rev-vdW-DF2": {"on_each_member's_sign": {"agree": 3, "disagree": 0}, "on_each_pair's_order": {"agree": 2, "disagree": 0, "too_close_to_tell": 1}, "mean_difference": 0.28, "mean_absolute_difference_as_percent_of_the_mean_size": 10.5, "mean_absolute_difference_in_changes_between_members_as_percent_of_their_mean_size": 97.2}}}, {"quantity": "the barrier, as the rise from the reactants to the highest of them, the top and the products, in eV", "methods_and_checks": ["Plane-wave PAW DFT. rev-vdW-DF2 made the structures and vibrations, from starts that learned potentials proposed, and r²SCAN+rVV10, optB88-vdW and RPBE are single points on those structures. optB88-vdW is close kin to rev-vdW-DF2, so their agreement shows little, and RPBE has no dispersion, so it binds large fragments too weakly. A star marks what is adsorbed. Each fragment is alone in its cell on a clean face, where a film that grows is crowded and rough. Energies are electronic, with no zero-point energy unless they say so. Against 15 barriers of small molecules on Ru, Rh, Ir and NiAl, derived from measurements (three are those of functionals that match molecular beams, one of them RPBE), the mean absolute error was 0.41 eV (46% of the mean size) in rev-vdW-DF2, 0.50 (55%) in r²SCAN+rVV10, 0.35 (39%) in optB88-vdW and 0.16 (18%) in RPBE. On average rev-vdW-DF2 put the 7 from the gas 0.56 eV (77%) too low, the 5 splittings on the surface 0.29 eV (31%) too low and the 3 recombinations 0.28 eV (22%) too high. In rev-vdW-DF2, 29 differences between them of over 0.2 eV (0.87 on average) were 58% off, and 86% had the right sign. So rev-vdW-DF2 missed our pass mark (0.2 eV and 25%, with differences under 50% off and 85% right in sign). RPBE met it. Trends between faces are barely tested. No measured case had a halogen, a precursor or a large ligand, or was on Mo or a silicide. In all 26 whole reactions that were checked against tabulated enthalpies (of metal halides, carbonyls and RuO₄), all four methods put the way from the gaseous precursor to the film too far uphill, by a mean 1.6 to 1.9 eV a molecule (47% to 57% of the mean size). Their spread doesn't show this error, and how it's shared among the steps is unknown."], "members": [{"member": "Ir(100)", "r²SCAN+rVV10": 0.72, "RPBE": 0.68}, {"member": "Ir(111)", "note": "IrF6* is taken as it lands from the gas, with no full bond from its Ir to the slab. A form with one may be much lower, and may be the one in which it lands on another face. ", "rev-vdW-DF2": 0.41, "r²SCAN+rVV10": 0.55, "optB88-vdW": 0.4, "RPBE": 0.29}, {"member": "Ir(211)", "r²SCAN+rVV10": 1.04, "optB88-vdW": 0.83, "RPBE": 0.83}]}]}